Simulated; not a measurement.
{"formula": "RbCuThSe3", "space_group": "Cmcm", "property": "band gap", "method": {"name": "HSE06, without phonons or spin–orbit coupling, but for the values that name the coupling", "program": "dft", "known_error": "In our tests on 80 compounds of Cu or Ag, HSE06 missed the measured gap by 0.35 eV on average, and was usually too narrow."}, "notes": ["The change that spin–orbit coupling makes to the gap is from HSE06 made self-consistent with it.", "Coordinates of k are in the reciprocal axes of the conventional cell."], "values": {"band_gap_eV": 2.53, "gap_type": "indirect", "valence_top_at": "Γ", "conduction_bottom_at": "zone-boundary point k = (0, 1, 0)", "least_direct_gap_eV": 2.6, "least_direct_gap_at": "zone-boundary point k = (0, 1, 0)", "band_gap_with_spin_orbit_eV": 2.48, "least_direct_gap_with_spin_orbit_eV": 2.57}, "structure": {"cell": {"a": 4.206, "b": 14.862, "c": 10.913}, "sites": [["Rb", "4c", 0, 0.2564, 0.25], ["Cu", "4c", 0, 0.5328, 0.25], ["Th", "4a", 0, 0, 0], ["Se", "4c", 0, 0.9369, 0.25], ["Se", "8f", 0, 0.3736, 0.5657]], "relaxed_in": "r²SCAN+rVV10", "starting_structure": "a calculated one from the Open Quantum Materials Database"}, "ground_state": {"method": "r²SCAN+rVV10", "program": "dft", "energy_above_hull_meV_per_atom": 0, "band_gap_eV": 1.93, "band_gap_with_spin_orbit_eV": 1.9, "magnetic_order": "none"}, "run_times": {"this_property": ["HSE06 single point, 2 runs (12 atoms): 22 s (12 k-points) and 71 s (48 k-points) on 16 vCPUs (Intel Xeon).", "HSE06+SOC single point (12 atoms, 12 k-points): 2.7 min on 16 vCPUs (Intel Xeon).", "Together these used 68 vCPU-minutes."]}}